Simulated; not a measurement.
{"formula": "Tl2BaMnBr6", "space_group": "P2_1/c", "property": "Bader charges", "method": {"name": "r²SCAN+U+rVV10 (U = 1.7 eV on Mn), with Bader's analysis of the density", "program": "our DFT code", "known_error": "In our tests on over 100 crystals, our DFT code's and VASP's mean charges of an element differed by 0.01 e in the median, and by about 0.3 e at most, in perchlorates, where our DFT code's match a calculation with all the electrons."}, "notes": ["A Bader charge is not an oxidation state: in a salt it's usually smaller, and in an alloy it also counts how the atoms share the space.", "Our own script averages the atoms' charges, and gives any maximum of the density on a bond between two like atoms of a non-metal or metalloid to those atoms.", "The values leave out spin–orbit coupling.", "The remaining notes are on the crystal's structure and ground state.", "In our tests on five chlorides and bromides, the gap in r²SCAN with a U was up to 1.5 eV too narrow.", "With spin–orbit coupling a gap in r²SCAN+U+rVV10 is usually too narrow, so it needn't be nearer the real one than the gap without.", "r²SCAN+U+rVV10 can choose the wrong magnetic order, or give one to a crystal that really has none."], "caution": "The crystal's structure or ground state is in some doubt; see the notes after the results.", "structure": {"cell": {"a": 7.304, "b": 8.301, "c": 13.349, "beta": 124.42}, "sites": [["Tl", "4e", 0.2902, 0.0924, 0.749], ["Ba", "2a", 0, 0, 0], ["Mn", "2d", 0.5, 0, 0.5], ["Br", "4e", 0.1433, 0.0413, 0.2714], ["Br", "4e", 0.2396, 0.6606, 0.0497], ["Br", "4e", 0.4158, 0.2121, 0.0633]], "relaxed_in": "r²SCAN+U+rVV10 (U = 1.7 eV on Mn)", "starting_structure": "a calculated one from the Alexandria database"}, "values": {"mean_charges_e": {"Tl": 0.69, "Ba": 1.56, "Mn": 1.38, "Br": -0.72}, "mean_basin_volumes_Å3": {"Tl": 31.8, "Ba": 27.7, "Mn": 12.3, "Br": 38.4}}, "ground_state": {"method": "r²SCAN+U+rVV10", "program": "our DFT code", "energy_above_hull_meV_per_atom": 65, "magnetic_order": "antiferromagnetic", "kind_of_order_is_decided_in_this_method": false}, "notes_on_the_results": {"notes": ["The remaining notes are on the crystal's structure and ground state.", "The magnetic order is undecided, since the lowest states are too close to rank with confidence. The spins lie 7.3 Å or more apart and hardly couple, so they would be paramagnetic at all but the lowest temperatures.", "The gap depends on the order: in r²SCAN+U+rVV10 and on the same k-points, another state, with a net moment of 5.0 μB per formula unit, has a gap that is 0.18 eV narrower.", "The ground state's band edges weren't searched for again with spin–orbit coupling, so its gap with that may be too wide."]}, "run_times": {"this_property": ["Our DFT code, r²SCAN+U+rVV10 single point with Bader charges (40 atoms, 32 k-points, spin-polarised): 4.8 min on 16 vCPUs (Intel Xeon)."]}}